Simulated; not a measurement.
{"formula": "TlNpH2Cl8", "space_group": "P-1", "property": "magnetic ground state among collinear orders", "method": {"name": "r²SCAN+rVV10", "program": "dft", "known_error": "On compounds of Ce, Yb and the actinides in our tests, it told rightly whether a magnet has a net moment or is an antiferromagnet in 29 of 41, and gave moments to 30 of 43 that have no magnetic order."}, "notes": ["The moments are spins alone, and a site's is that within a sphere whose radius is about 0.4 of its atom's shortest bond.", "A label such as Cl2 counts that element's sites, in the structure's order.", "A partly filled 5f shell has several states in r²SCAN, and a calculation can end in one that is up to 0.1 eV per atom above the lowest, with another gap and another ranking of the magnetic orders.", "The moments on neptunium are the spins alone, without the orbital moment, which opposes the spin and is usually as large or larger. The real moments on neptunium, and their order, may be quite different, or they may vanish.", "r²SCAN puts the filled 5f levels of neptunium too high and the empty ones too low, so the real gap may be much wider than r²SCAN's, as it was by 1.5 to 2 eV in our tests of three dioxides. The ground state leaves out spin–orbit coupling, which may narrow its gap."], "caution": "Some of these results are doubtful; see the notes after them.", "values": {"magnetic_order": "antiferromagnetic", "kind_of_order_is_decided_in_this_method": true, "net_moment_μB_per_formula_unit": 0.0, "site_moments_μB": {"Np": [2.14, -2.14], "Cl2": [0.07, -0.07], "Cl1": [0.03, -0.03], "Cl3": [0.06, -0.06]}, "list_of_orders_from_another_structure_or_filling": [{"order": "the ground state's order (spins opposed in all of the Np–Np pairs at 6.23 Å, all at 6.37 Å and none at 7.91 Å)", "energy_meV_per_magnetic_atom": -269}, {"order": "spins opposed in none of the Np–Np pairs at 6.23 Å, all at 6.37 Å and none at 7.91 Å", "energy_meV_per_magnetic_atom": -269}, {"order": "spins opposed in all of the Np–Np pairs at 6.23 Å, none at 6.37 Å and none at 7.91 Å", "energy_meV_per_magnetic_atom": -254}, {"order": "spins opposed in all of the Np–Np pairs at 6.23 Å, all at 6.37 Å and all at 7.91 Å", "energy_meV_per_magnetic_atom": -254}, {"order": "parallel spins", "energy_meV_per_magnetic_atom": 0}]}, "structure": {"cell": {"a": 6.233, "b": 6.37, "c": 7.908, "alpha": 74.31, "beta": 81.86, "gamma": 82.22}, "sites": [["Tl", "1a", 0, 0, 0], ["Np", "1g", 0, 0.5, 0.5], ["H", "2i", 0.4012, 0.1595, 0.2747], ["Cl", "2i", 0.2204, 0.125, 0.5607], ["Cl", "2i", 0.323, 0.6742, 0.3232], ["Cl", "2i", 0.1112, 0.5492, 0.7787], ["Cl", "2i", 0.4475, 0.2138, 0.1043]], "relaxed_in": "r²SCAN+rVV10", "starting_structure": "a calculated one from the Alexandria database"}, "ground_state": {"method": "r²SCAN+rVV10", "program": "dft", "energy_above_hull_meV_per_atom": 30}, "notes_on_the_results": {"notes": ["By their coarse meshes of k-points, the list's energies can be several meV off.", "The crystal's relaxation moved far from the starting structure.", "The crystal's strongest bonds, judged by their lengths, formed chains before its relaxation, and now form a three-dimensional network.", "Spins are opposed in all of the Np–Np pairs at 6.23 Å and in all at 6.37 Å. The spins form alternating (110) layers, 4.6 Å apart. With its spins parallel, the net moment is 2.00 μB per formula unit, which counts the spin outside the spheres too.", "This is the lowest state found from 15 collinear starts. The list's distances and energies, per Np, are from rougher runs with fewer k-points, on the structure to which parallel spins first relaxed. With the full k-points, this state lies 9.0 meV per Np below parallel spins. Relaxing the crystal in its magnetic order failed or led to another order, so its structure is not its own minimum. The list leaves out further states, from −254 up.", "Parallel spins gain 255 meV per Np over the state without moments, to which they first led, when they are relaxed from the opposed order's symmetrised structure and larger moments. That shifts atoms by up to 0.04 Å, and the gain includes any tilts or other moves that come with it. The comparison of the orders is with that state.", "The list is from before parallel spins gained 255 meV per Np, so its differences hold much of that gain, and aren't couplings of the spins.", "Its bands and formation energy have no values with spin–orbit coupling, since the further runs for that didn't find the crystal's magnetic state again.", "The sizes of their spin moments in μB with the coupling, and in brackets without it, are: Np 1.98 (0.00)."]}}